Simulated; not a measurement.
{"formula": "Sr2RhH5", "space_group": "I4mm", "property": "relaxed structure and formation energy", "method": {"name": "r²SCAN", "program": "dft", "known_error": "On compounds other than oxides and halides in our tests, it missed measured formation enthalpies by 0.06 eV per atom and volumes by 1.6% on average. Its competing phases and elements may have used any of our builds. Put on one zero, their energies agreed within 0.13 meV per atom in nine of ten, but about one magnetic run in fifty ended in another state."}, "notes": ["A learned potential took the relaxation's first steps, and DFT finished it. No distortion of lower symmetry was looked for, except any that an order of spins or orbitals brings, so the crystal may be unstable against one.", "The hull is built from a list of measured and predicted phases of these elements, in the same method. Most of those were relaxed by a learned potential and then loosely by DFT, which in a few left the potential's cell as it was.", "In our tests the cohesive energies of 22 transition metals missed by 0.4 eV per atom on average, and a compound carries its elements' errors in proportion.", "The formation energy leaves out zero-point energy, which matters with so much hydrogen.", "A label such as H1 counts that element's sites, in the structure's order.", "The formation energy is relative to fcc Sr (ferromagnetic in r²SCAN, unlike the real metal; the moments lower that metal by about 8 meV per Sr atom), fcc Rh and H₂ molecules.", "Our list of phases has no other structure of this formula, so none was compared.", "The relaxed crystal is itself among the listed phases, one from the Materials Project."], "values": {"formation_energy_eV_per_atom": -0.667, "energy_above_hull_meV_per_atom": 0, "cohesive_energy_eV_per_atom": 3.26, "band_gap_eV": 0.76, "gap_is_direct": false, "least_direct_gap_eV": 0.83, "density_g_per_cm3": 4.27, "volume_Å3_per_atom": 13.77, "magnetic_order": "none", "dimensions_of_bonding": 3, "is_polar": true, "nearest_neighbours_Å": {"Rh–H": 1.67, "Sr–H": 2.67}, "neighbours": {"Sr": "10 H (2 at 2.67, 4 at 2.68 and 4 at 2.74 Å)", "Rh": "5 H (4 at 1.67 and 1 at 1.80 Å) [RhH₅ square pyramid]", "H1": "1 Rh at 1.80 Å and 4 Sr at 2.67 Å", "H2": "1 Rh at 1.67 Å and 4 Sr (2 at 2.68 and 2 at 2.74 Å)"}, "shortest_distances_of_other_pairs_Å": {"Sr–Rh": 3.26, "Sr–Sr": 3.77}, "lowest_mixture_of_other_formulas": [{"formula": "Sr4Rh3H12", "space_group": "Im-3m", "share_of_atoms": 0.594, "formation_energy_eV_per_atom": -0.655, "structure_is_by_analogy": true}, {"formula": "Sr2RhH4", "space_group": "I4/mmm", "share_of_atoms": 0.219, "formation_energy_eV_per_atom": -0.633, "structure_is_from": "Alexandria"}, {"formula": "SrH2", "space_group": "Pnma", "share_of_atoms": 0.188, "formation_energy_eV_per_atom": -0.661, "structure_is_from": "the Materials Project"}], "energy_above_that_mixture_meV_per_atom": -15}, "measured": ["Measured on Sr2RhH5 (fluorite-type metal lattice, Fm-3m): density 4.2 g/cm³."], "structure": {"cell": {"a": 5.332, "c": 7.748}, "sites": [["Sr", "4b", 0, 0.5, 0], ["Rh", "2a", 0, 0, 0.2418], ["H", "2a", 0, 0, 0.0095], ["H", "8c", 0.2216, 0.2216, 0.2552]], "relaxed_in": "r²SCAN", "before_relaxation": {"source": "a calculated one from the Materials Project", "space_group": "I4mm", "cell": {"a": 5.337, "c": 7.757}, "sites": [["Sr", "4b", 0, 0.5, 0], ["Rh", "2a", 0, 0, 0.2417], ["H", "2a", 0, 0, 0.0099], ["H", "8c", 0.2215, 0.2215, 0.2551]]}}, "notes_on_the_results": {"notes": ["Through its 10 H, Sr shares faces with 6 Sr and 2 Rh, edges with 2 Rh, and corners with 10 Sr. Through its 5 H, Rh shares faces with 4 Sr, and edges with 4 Sr.", "No moments survive from a start with parallel spins.", "The band gap is indirect, from a point near k = (0.43, 0.43, 0) to the zone-boundary point k = (0, 0, 1). The least direct gap lies at the zone-boundary point k = (0.5, 0.5, 0). Here k is in the reciprocal axes of the conventional cell.", "At its size, the gap in r²SCAN is typically 20 to 40% too narrow, by our tests, and can be under half the real one."]}, "run_times": {"relaxation_and_ground_state": ["r²SCAN single point, 3 runs (8 atoms): from 7 s (7×7×7 k-mesh) to 10 s (8×8×8 k-mesh) on 4 vCPUs, summing to 26 s.", "r²SCAN relaxation (8 atoms, 200 k-points, 5 steps): 8 s on 4 vCPUs (Intel Xeon 6975P-C).", "r²SCAN single point with band energies, 2 runs (8 atoms, 200 k-points): 7 s (bands at 7 k-points) and 13 s (bands at 108 k-points) on 4 vCPUs.", "Together these used 3.6 vCPU-minutes."]}}